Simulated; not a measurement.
{"subject": "A step of wet etching: the Si–Si bond of SiF₃–Si(SiH₃)₃, attacked in water by peracetic acid, as an oxidant, with 3 further water molecules", "context": "The cluster is a free molecule that stands for one site of silicon, with no lattice to hold it. The etchant is met in mixtures of HF, H₂O₂ and acetic acid. Clusters and etchants are crossed systematically, so this needn't be a workable etch, and one step's rate isn't a film's etch rate.", "cluster_smiles": "F[Si:1](F)(F)[Si:2]([SiH3])([SiH3])[SiH3]", "etchant_smiles": "[OH:3][O:4]C(C)=O", "numbered_atoms": "1 is the centre, 2 leaves it, and 3 or an atom like it attacks, and parts from 4. Protons on N, O, S and halogens are free to move, so the names are of the starting forms.", "total_charge": 0, "method": {"search": "A learned potential (OrbMol-v2), with a correction for the solvent that we fitted to DFT, searched at random for the complexes, intermediates and saddles, with protons passing directly or by way of the other molecules. It kept only paths on which the named etchant breaks the named bond, though a water may bind the centre too, and which leave the cluster's other bonds whole. So an attack by another of the molecules, on another bond or on a capping group may be faster. Most of that search ran on a quicker network that we taught to copy the potential, which then refined the lowest. All structures are closed shells, so no path by way of radicals, or of the solid's own electrons and holes, was searched.", "structures_and_vibrations": "B3LYP-D4 in PySCF, in a C-PCM continuum of water with SMD's radii (but at least 2 Å for metals), then converged the lowest candidates, followed each saddle downhill to both its ends by relaxations in short steps, and gave the vibrations, by differences of its forces. Its basis is def2-SVP on H to F, and def2-TZVP on heavier atoms without the main groups' f functions, with diffuse functions on N, chalcogens and halogens. Every structure, vibration and energy here is from DFT or beyond. ", "energies": "Final energies are single points by PySCF, in the def2-TZVPD basis with density fitting, in SMD's continuum of water at 25 °C, with SMD18's radii for Br and I and at least 2 Å for each metal. Elements past Kr have def2's scalar-relativistic core potentials, and there is no other relativity, no spin–orbit coupling and no counterpoise correction. The second continuum is C-PCM, with 1.2 times the van der Waals radii (1.32 Å for H, and at least 2.4 Å for metals) and no surface tensions. The values in a vacuum are on the same structures. There most ions with two or more negative charges don't bind their last electrons, which only the basis holds in. CCSD(T) is a composite estimate of its basis limit in a vacuum, with ωB97M-V's solvation energy added: Hartree–Fock in quadruple zeta, MP2's correlation extrapolated from triple and quadruple zeta (both by PySCF), and Psi4's DLPNO-CCSD(T) less its local MP2 in triple zeta, with its normal cut-offs, but for a tight one on pairs and looser ones on triples. The bases are jun-cc-pV(n+d)Z for H, B to F and Al to Cl, cc-pwCVnZ for the d block, and aug-cc-pwCVnZ less its highest diffuse shell for the heavier p block, with core potentials from Cu on. The d block's outer cores and the heavier p block's d shells are correlated, and other cores are frozen. On 14 small reactions of ours, the local approximation was 0.014 eV (0.6% of their mean size) from canonical CCSD(T) on average, and at most 0.04 eV (3%), and bound every complex a little too weakly.", "charges_and_bond_orders": "Charges, Wiberg's bond orders (both in intrinsic atomic orbitals) and frontier levels are ωB97M-V's in SMD. Atoms are numbered by their lines in that point's own structure, and angles are in degrees.", "free_energies": "A free energy adds to each method's energy the zero-point and thermal terms of a rigid rotor and harmonic oscillator, with Grimme's free-rotor entropy for soft modes, at 1 mol/L. Each state is the lowest arrangement that was found for it, with no symmetry number or entropy of conformers, so values are for one bond. Changes of conformer and of hydrogen bonds, the moves of protons away from an intermediate's centre or within the reactants' and products' complexes, and a metal's uptake of water are all taken to be fast.", "barriers_and_rates": "The barrier is the largest rise in free energy along the path, from the separate reactants, their complex, or any intermediate that is reached before that rise's top. B3LYP-D4, with estimated thermal terms, judges which minima off the path are so reached. But where such a minimum seemed deep enough to raise the barrier, and its way in lay within about 30 kJ/mol of that top, ωB97M-V at 25 °C settles it for all methods. Every method's barrier is along the path that is lowest by ωB97M-V, which needn't be its own lowest. Rates are Eyring's, with no tunnelling or recrossing. The continuum is that of pure water at 25 °C at every temperature, which is a rough stand-in for a hot or concentrated bath, and its own entropy is counted in the energy. Bringing molecules together costs a gas's entropy here, so a barrier from the separate reactants probably grows too fast with temperature, by roughly 15 kJ/mol in 100 K, and these rates give no reliable activation energy."}, "known_errors": "These calculations missed their check against measurements, in every method. On 31 measured rates of molecules in water, ωB97M-V's barriers are 13 kJ/mol (17%) off on average, which is over a hundredfold in rate. It orders 49 of 53 clearly different pairs of molecules' rates rightly, but its differences are about as far off as the measured ones are large. Against 19 etch rates of Si, Ge and their compounds, each taken as one site's barrier, it's 27 kJ/mol (30%) off, and orders only 16 of 21 clear pairs rightly, so it doesn't predict selectivities. Its 22 activation energies are 30 kJ/mol (51%) too low on average. No molecule tested an oxidation, fluoride's attack on Si, or any bond of Si or Ge but Si–O, and nothing tested HfO₂, ZrO₂, a low-k film or any III–V compound but AlN. For Si–Si and Si–H bonds, ωB97M-V's barriers are 4 kJ/mol (5%) off on average against five etch rates of silicon, in baths with no oxidant. In our oxidations by peroxides, ωB97M-V is on average 14 kJ/mol (about 12% of the barrier) above CCSD(T) at 100 highest saddles whose O–O is over 1.7 Å, by up to 49, but on average level with it at 292 shorter ones. So a barrier with a long O–O is probably too high, and its choice between two mechanisms with unlike O–O lengths is unreliable. The products' complex is the lowest oxidised form that was found, which may lie further steps beyond the last saddle. In our own tests, three new searches in place of the one, with an earlier and less thorough way of following them up, moved 102 barriers by 4 kJ/mol (6%) on average, 13 of them by over 10, and by at most 26. Converging and vibrating the structures again in a triple-zeta basis on every atom moved 21 smaller cases' barriers by 1.2 kJ/mol (1.4%) on average, and by at most 4. The forces leave out the grid's response. Adding it, on a finer grid, moved 34 structures' free energies by 0.3 kJ/mol on average (0.4% of a typical barrier), and by at most 3.", "separate_reactants": {"about": "The zero of every level is the cluster alone at 1 mol/L, and the etchant together with its waters at 1 mol/L, each in the continuum.", "cluster": {"centre": "Si2", "centre's_charge": 1.72, "centre's_neighbours": [{"atoms": "Si2–Si5", "group": "Si(Si)(Si)(Si), which leaves", "length_ang": 2.315, "bond_order": 0.93, "charge": -0.29}, {"atoms": "Si2–F1", "group": "F", "length_ang": 1.605, "bond_order": 0.65, "charge": -0.57, "hydrogen_bonds_accepted": 0, "angle_from_the_leaving_atom": 114}, {"atoms": "Si2–F3", "group": "F", "length_ang": 1.605, "bond_order": 0.65, "charge": -0.57, "hydrogen_bonds_accepted": 0, "angle_from_the_leaving_atom": 114}, {"atoms": "Si2–F4", "group": "F", "length_ang": 1.605, "bond_order": 0.65, "charge": -0.57, "hydrogen_bonds_accepted": 0, "angle_from_the_leaving_atom": 114}], "highest_filled_eV": -10.088, "lowest_empty_eV": 0.757}, "etchant_with_its_waters": {"molecules": "C₂H₄O₃ + 3 H₂O", "highest_filled_eV": -11.032}}, "mechanism": "oxidation in several steps", "lowest_path_found": [{"point": "the reactants' complex", "molecules": "Si₅H₉F₃ + C₂H₄O₃ + 3 H₂O", "free_energy_at_25_C_kJ_per_mol": {"ωB97M-V": 22.5, "PBE0-D3(BJ)": 29.6, "r²SCAN-D4": 24.6, "LC-ωPBE-D3(BJ)": 26.2, "ωB97M-V in C-PCM": 28.7}, "energy_without_thermal_terms_by_ωB97M-V_kJ_per_mol": -34.5, "centre": "Si2", "centre's_charge": 1.7, "centre's_neighbours": [{"atoms": "Si2–Si5", "group": "Si(Si)(Si)(Si), which leaves", "length_ang": 2.318, "bond_order": 0.93, "charge": -0.27}, {"atoms": "Si2–F1", "group": "F", "length_ang": 1.614, "bond_order": 0.63, "charge": -0.58, "hydrogen_bonds_accepted": 0, "angle_from_the_leaving_atom": 110}, {"atoms": "Si2–F3", "group": "F", "length_ang": 1.605, "bond_order": 0.65, "charge": -0.57, "hydrogen_bonds_accepted": 0, "angle_from_the_leaving_atom": 117}, {"atoms": "Si2–F4", "group": "F", "length_ang": 1.607, "bond_order": 0.64, "charge": -0.57, "hydrogen_bonds_accepted": 0, "angle_from_the_leaving_atom": 117}]}, {"point": "saddle 1", "what": "Between the two ends of its descents, Si2–O9 forms and H26 moves from O9 to O15.", "unstable_mode_per_cm": "228i", "that_mode_mostly_changes": ["O15–H26", "O9–H26"], "free_energy_at_25_C_kJ_per_mol": {"ωB97M-V": 34.5, "PBE0-D3(BJ)": 37.7, "r²SCAN-D4": 29.3, "LC-ωPBE-D3(BJ)": 33.8, "ωB97M-V in C-PCM": 43.7}, "energy_without_thermal_terms_by_ωB97M-V_kJ_per_mol": -21.4, "centre": "Si2", "centre's_charge": 1.68, "centre's_neighbours": [{"atoms": "Si2–Si5", "group": "Si(Si)(Si)(Si), which leaves", "length_ang": 2.333, "bond_order": 0.9, "charge": -0.27}, {"atoms": "Si2–F1", "group": "F", "length_ang": 1.623, "bond_order": 0.61, "charge": -0.58, "hydrogen_bonds_accepted": 0, "angle_from_the_leaving_atom": 123}, {"atoms": "Si2–F3", "group": "F", "length_ang": 1.657, "bond_order": 0.57, "charge": -0.61, "hydrogen_bonds_accepted": 0, "angle_from_the_leaving_atom": 99}, {"atoms": "Si2–F4", "group": "F", "length_ang": 1.62, "bond_order": 0.62, "charge": -0.58, "hydrogen_bonds_accepted": 0, "angle_from_the_leaving_atom": 119}, {"atoms": "Si2–O9", "group": "OH(O)", "length_ang": 2.117, "bond_order": 0.27, "charge": -0.4, "hydrogen_bonds_accepted": 0, "angle_from_the_leaving_atom": 90}], "other_changing_bonds": [{"atoms": "O9–H26", "length_ang": 1.139, "bond_order": 0.48}, {"atoms": "O15–H26", "length_ang": 1.283, "bond_order": 0.35}]}, {"point": "intermediate 1", "what": "an adduct", "molecules": "Si₅C₂H₁₂O₃F₃⁻ + H₃O⁺ + 2 H₂O", "free_energy_at_25_C_kJ_per_mol": {"ωB97M-V": 21.3, "PBE0-D3(BJ)": 23.9, "r²SCAN-D4": 7.8, "LC-ωPBE-D3(BJ)": 24.7, "ωB97M-V in C-PCM": 36.1}, "energy_without_thermal_terms_by_ωB97M-V_kJ_per_mol": -43.9, "centre": "Si2", "centre's_charge": 1.68, "centre's_neighbours": [{"atoms": "Si2–Si5", "group": "Si(Si)(Si)(Si), which leaves", "length_ang": 2.363, "bond_order": 0.82, "charge": -0.26}, {"atoms": "Si2–F1", "group": "F", "length_ang": 1.725, "bond_order": 0.47, "charge": -0.61, "hydrogen_bonds_accepted": 1, "angle_from_the_leaving_atom": 90}, {"atoms": "Si2–F3", "group": "F", "length_ang": 1.64, "bond_order": 0.6, "charge": -0.59, "hydrogen_bonds_accepted": 0, "angle_from_the_leaving_atom": 133}, {"atoms": "Si2–F4", "group": "F", "length_ang": 1.637, "bond_order": 0.6, "charge": -0.6, "hydrogen_bonds_accepted": 0, "angle_from_the_leaving_atom": 119}, {"atoms": "Si2–O9", "group": "O(O)", "length_ang": 1.777, "bond_order": 0.55, "charge": -0.53, "hydrogen_bonds_accepted": 0, "angle_from_the_leaving_atom": 84}]}, {"point": "saddle 2", "what": "Between the two ends of its descents, Si5–O9 forms, Si2–Si5 breaks, O9–O10 breaks and H30 moves from O14 to O13.", "unstable_mode_per_cm": "442i", "that_mode_mostly_changes": ["O9–O10", "Si5–O9"], "free_energy_at_25_C_kJ_per_mol": {"ωB97M-V": 47.3, "PBE0-D3(BJ)": 36.4, "r²SCAN-D4": 2.1, "LC-ωPBE-D3(BJ)": 66.2, "ωB97M-V in C-PCM": 59.7}, "energy_without_thermal_terms_by_ωB97M-V_kJ_per_mol": -15.7, "centre": "Si2", "centre's_charge": 1.75, "centre's_neighbours": [{"atoms": "Si2–Si5", "group": "Si(Si)(Si)(Si), which leaves", "length_ang": 2.426, "bond_order": 0.67, "charge": -0.21}, {"atoms": "Si2–F1", "group": "F", "length_ang": 1.667, "bond_order": 0.54, "charge": -0.61, "hydrogen_bonds_accepted": 0, "angle_from_the_leaving_atom": 90}, {"atoms": "Si2–F3", "group": "F", "length_ang": 1.643, "bond_order": 0.59, "charge": -0.57, "hydrogen_bonds_accepted": 1, "angle_from_the_leaving_atom": 129}, {"atoms": "Si2–F4", "group": "F", "length_ang": 1.644, "bond_order": 0.58, "charge": -0.57, "hydrogen_bonds_accepted": 1, "angle_from_the_leaving_atom": 125}, {"atoms": "Si2–O9", "group": "O(O)", "length_ang": 1.708, "bond_order": 0.64, "charge": -0.55, "hydrogen_bonds_accepted": 0, "angle_from_the_leaving_atom": 73}], "other_changing_bonds": [{"atoms": "Si5–O9", "length_ang": 2.53, "bond_order": 0.16}, {"atoms": "O9–O10", "length_ang": 1.636, "bond_order": 0.72}]}, {"point": "the products' complex", "molecules": "Si₅H₁₁O₂F₃ + C₂H₄O₂ + 2 H₂O", "free_energy_at_25_C_kJ_per_mol": {"ωB97M-V": -498.7, "PBE0-D3(BJ)": -475.8, "r²SCAN-D4": -489.8, "LC-ωPBE-D3(BJ)": -494.9, "ωB97M-V in C-PCM": -486.2}, "energy_without_thermal_terms_by_ωB97M-V_kJ_per_mol": -564.8, "centre": "Si2", "centre's_charge": 2.02, "centre's_neighbours": [{"atoms": "Si2–Si5", "group": "Si(O)(Si)(Si)(Si), which leaves", "length_ang": 3.094, "bond_order": 0, "charge": 0.5}, {"atoms": "Si2–F1", "group": "F", "length_ang": 1.629, "bond_order": 0.62, "charge": -0.59, "hydrogen_bonds_accepted": 0}, {"atoms": "Si2–F3", "group": "F", "length_ang": 1.71, "bond_order": 0.49, "charge": -0.6, "hydrogen_bonds_accepted": 1}, {"atoms": "Si2–F4", "group": "F", "length_ang": 1.683, "bond_order": 0.52, "charge": -0.63, "hydrogen_bonds_accepted": 0}, {"atoms": "Si2–O9", "group": "O(Si)", "length_ang": 1.636, "bond_order": 0.71, "charge": -1.0, "hydrogen_bonds_accepted": 0}, {"atoms": "Si2–O15", "group": "OH₂", "length_ang": 1.72, "bond_order": 0.57, "charge": -0.74, "hydrogen_bonds_accepted": 0}]}], "barrier": {"at_25_C_kJ_per_mol": {"ωB97M-V": 47.3, "PBE0-D3(BJ)": 37.7, "r²SCAN-D4": 29.3, "LC-ωPBE-D3(BJ)": 66.2, "ωB97M-V in C-PCM": 59.7}, "range_over_the_methods_kJ_per_mol": 36.9, "that_range_as_percent_of_ωB97M-V's_barrier": 78, "by_ωB97M-V_it_runs": "from the separate reactants to saddle 2", "its_parts_by_ωB97M-V_kJ_per_mol": {"energy_in_a_vacuum": 0.3, "the_continuum": -15.9, "zero_point_energy": 4.1, "thermal_enthalpy": -1.5, "minus_T_times_entropy": 60.4}, "the_same_rise_by_the_structures'_B3LYP-D4_kJ_per_mol": 30.6}, "rates": [{"celsius": 25, "barrier_by_ωB97M-V_kJ_per_mol": 47.3, "log10_of_the_rate_per_second_with_1_mol_per_L_of_etchant": {"ωB97M-V": 4.5, "PBE0-D3(BJ)": 6.2, "r²SCAN-D4": 7.7, "LC-ωPBE-D3(BJ)": 1.2, "ωB97M-V in C-PCM": 2.3}, "log10_of_the_dilute_rate_constant_from_the_separate_reactants_by_ωB97M-V_L_per_mol_s": 4.5}, {"celsius": 80, "barrier_by_ωB97M-V_kJ_per_mol": 58.3, "log10_of_the_rate_per_second_with_1_mol_per_L_of_etchant": {"ωB97M-V": 4.2, "PBE0-D3(BJ)": 5.7, "r²SCAN-D4": 6.9, "LC-ωPBE-D3(BJ)": 1.4, "ωB97M-V in C-PCM": 2.4}}], "other_minima": [{"point": "intermediate 2", "what": "an adduct", "molecules": "Si₅H₁₁OF₃ + C₂H₄O₃ + 2 H₂O", "free_energy_at_25_C_kJ_per_mol": {"ωB97M-V": 22.0, "PBE0-D3(BJ)": 24.0, "r²SCAN-D4": 21.2, "LC-ωPBE-D3(BJ)": 19.7, "ωB97M-V in C-PCM": 35.7}, "energy_without_thermal_terms_by_ωB97M-V_kJ_per_mol": -45.0, "centre": "Si2", "centre's_charge": 1.7, "centre's_neighbours": [{"atoms": "Si2–Si5", "group": "Si(Si)(Si)(Si), which leaves", "length_ang": 2.342, "bond_order": 0.87, "charge": -0.29}, {"atoms": "Si2–F1", "group": "F", "length_ang": 1.637, "bond_order": 0.6, "charge": -0.6, "hydrogen_bonds_accepted": 0, "angle_from_the_leaving_atom": 120}, {"atoms": "Si2–F3", "group": "F", "length_ang": 1.689, "bond_order": 0.53, "charge": -0.63, "hydrogen_bonds_accepted": 0, "angle_from_the_leaving_atom": 93}, {"atoms": "Si2–F4", "group": "F", "length_ang": 1.635, "bond_order": 0.6, "charge": -0.59, "hydrogen_bonds_accepted": 0, "angle_from_the_leaving_atom": 122}, {"atoms": "Si2–O15", "group": "OH₂", "length_ang": 1.896, "bond_order": 0.4, "charge": -0.73, "hydrogen_bonds_accepted": 0, "angle_from_the_leaving_atom": 95}]}], "ways_into_side_wells": [{"from": "the reactants' complex", "to": "intermediate 2", "point": "held point 1", "what": "No lower saddle was found for this part, in which Si2–O15 forms. In its place this is the structure relaxed with Si2–O15 held apart, from which DFT falls to the bonded side when it's let go.", "force_left_on_that_bond_eV_per_ang": 0.12, "free_energy_at_25_C_kJ_per_mol": {"ωB97M-V": 33.5, "PBE0-D3(BJ)": 40.4, "r²SCAN-D4": 38.7, "LC-ωPBE-D3(BJ)": 36.0, "ωB97M-V in C-PCM": 43.1}, "energy_without_thermal_terms_by_ωB97M-V_kJ_per_mol": -23.1, "centre": "Si2", "centre's_charge": 1.72, "centre's_neighbours": [{"atoms": "Si2–Si5", "group": "Si(Si)(Si)(Si), which leaves", "length_ang": 2.318, "bond_order": 0.93, "charge": -0.27}, {"atoms": "Si2–F1", "group": "F", "length_ang": 1.606, "bond_order": 0.65, "charge": -0.57, "hydrogen_bonds_accepted": 0, "angle_from_the_leaving_atom": 115}, {"atoms": "Si2–F3", "group": "F", "length_ang": 1.61, "bond_order": 0.64, "charge": -0.58, "hydrogen_bonds_accepted": 0, "angle_from_the_leaving_atom": 112}, {"atoms": "Si2–F4", "group": "F", "length_ang": 1.605, "bond_order": 0.65, "charge": -0.57, "hydrogen_bonds_accepted": 0, "angle_from_the_leaving_atom": 116}, {"atoms": "Si2–O15", "group": "OH₂", "length_ang": 3.366, "bond_order": 0, "charge": -0.83, "hydrogen_bonds_accepted": 0, "angle_from_the_leaving_atom": 73}]}], "net_reaction": {"about": "That bond's reaction with the neutral reagent, between separate molecules in the continuum with no explicit water, each at 1 mol/L but for water, which is pure. The path's own products may differ from these, as by taking up water. Against eight measured equilibria, ωB97M-V's net reactions are 28 kJ/mol (109%) too favourable for the four in which HF replaces a borate's OH, and 6 (47%) off on average for the rest.", "smiles": "CC(=O)OO + F[Si](F)(F)[Si]([SiH3])([SiH3])[SiH3] >> CC(=O)O + F[Si](F)(F)O[Si]([SiH3])([SiH3])[SiH3]", "free_energy_at_25_C_kJ_per_mol": {"ωB97M-V": -500.3, "PBE0-D3(BJ)": -475.6, "r²SCAN-D4": -482.8, "LC-ωPBE-D3(BJ)": -491.9, "CCSD(T)": -510.7, "ωB97M-V in C-PCM": -501.0}, "energy_without_thermal_terms_by_ωB97M-V_kJ_per_mol": -505.8}, "other_saddles_or_held_points": {"about": "These are the structures' own B3LYP-D4 energies, with no thermal terms, above the reactants' complex. None is on the paths above.", "list": [{"between": ["the products' complex", "an adduct"], "is_a_saddle": true, "energy_kJ_per_mol": 9.3, "changing_bonds_ang": ["Si–Si 2.43", "Si–O 2.66", "O–O 1.62"]}, {"between": ["the products' complex", "an adduct"], "is_a_saddle": true, "energy_kJ_per_mol": 9.6, "changing_bonds_ang": ["Si–Si 2.46", "Si–O 1.78", "Si–O 2.70", "O–O 1.59"]}, {"between": ["intermediate 1", "an adduct"], "is_a_saddle": true, "energy_kJ_per_mol": 16.8, "changing_bonds_ang": ["Si–O 2.66"]}, {"between": ["intermediate 1", "an adduct"], "is_a_saddle": true, "energy_kJ_per_mol": 20.8, "changing_bonds_ang": ["Si–O 2.61"]}, {"between": ["intermediate 2", "an adduct"], "is_a_saddle": true, "energy_kJ_per_mol": 22.8, "changing_bonds_ang": ["Si–O 2.23", "O–H 1.07", "O–H 1.41"]}]}, "starts_in_the_search": 7638, "series": ["SiF₃ bound to a larger piece of Si or SiGe, in which what changes is the group that leaves", "SiF₃–Si(SiH₃)₃ with each etchant"], "structures_ang": {"the separate cluster": ["F 0.312 1.531 -2.789", "Si 0.456 0.065 -2.152", "F 1.950 -0.392 -2.521", "F -0.487 -0.865 -3.059", "Si -0.025 -0.011 0.111", "Si -2.262 0.673 0.336", "Si 1.475 1.482 1.132", "Si 0.302 -2.230 0.813", "H -2.435 2.026 -0.248", "H -3.152 -0.288 -0.362", "H -2.603 0.707 1.780", "H 2.870 1.041 0.877", "H 1.276 2.846 0.581", "H 1.217 1.493 2.594", "H 1.708 -2.636 0.563", "H 0.015 -2.308 2.268", "H -0.617 -3.132 0.076"], "the reactants' complex": ["F -1.218 -2.638 2.538", "Si -0.679 -1.465 1.569", "F 0.728 -1.075 2.237", "F -1.670 -0.246 1.908", "Si -0.631 -2.194 -0.630", "Si -1.286 -4.447 -0.554", "Si -2.203 -0.932 -1.849", "Si 1.571 -1.981 -1.425", "O 0.486 0.702 0.132", "O 0.140 1.346 -1.091", "C -0.553 2.493 -0.909", "C -0.988 3.054 -2.227", "O -0.795 2.966 0.182", "O -0.229 2.350 2.862", "O 2.940 1.320 0.585", "O 2.458 1.935 3.161", "H -1.315 -4.995 -1.935", "H -0.326 -5.240 0.258", "H -2.641 -4.568 0.043", "H -3.393 -1.781 -2.117", "H -2.633 0.265 -1.087", "H -1.612 -0.512 -3.144", "H 2.522 -1.896 -0.289", "H 1.709 -0.782 -2.284", "H 1.900 -3.186 -2.231", "H 1.472 0.946 0.258", "H -0.854 4.145 -2.211", "H -2.062 2.837 -2.343", "H -0.439 2.607 -3.064", "H -0.728 1.547 3.079", "H -0.374 2.471 1.898", "H 3.501 0.530 0.543", "H 2.874 1.553 1.551", "H 2.845 2.762 3.485", "H 1.483 2.108 3.100"], "saddle 1": ["F 0.213 -0.830 2.367", "Si -0.867 -1.005 1.168", "F -1.721 -2.205 1.925", "F -2.066 0.084 1.211", "Si -0.397 -2.109 -0.832", "Si -1.049 -4.346 -0.569", "Si -1.678 -1.153 -2.560", "Si 1.876 -1.984 -1.385", "O 0.260 0.660 0.505", "O -0.110 1.169 -0.769", "C -0.713 2.386 -0.690", "C -1.162 2.826 -2.047", "O -0.864 2.988 0.349", "O -0.323 2.449 3.066", "O 2.596 1.175 0.870", "O 2.360 2.117 3.301", "H -0.718 -5.112 -1.800", "H -0.349 -4.977 0.580", "H -2.515 -4.437 -0.343", "H -2.792 -0.342 -2.008", "H -0.838 -0.292 -3.429", "H -2.257 -2.237 -3.396", "H 2.153 -2.913 -2.512", "H 2.724 -2.375 -0.228", "H 2.242 -0.607 -1.801", "H 1.373 0.867 0.636", "H -1.067 3.918 -2.118", "H -2.226 2.557 -2.149", "H -0.596 2.330 -2.845", "H -0.660 3.274 3.449", "H -0.485 2.534 2.102", "H 3.155 0.381 0.850", "H 2.602 1.510 1.824", "H 1.375 2.250 3.295", "H 2.524 1.450 3.985"], "intermediate 1": ["F 1.312 -0.494 -2.142", "Si -0.162 -0.661 -1.261", "F -0.581 0.862 -1.705", "F -0.774 -1.684 -2.382", "Si 1.048 -1.535 0.571", "Si -0.219 -1.919 2.501", "Si 1.807 -3.632 -0.168", "Si 2.983 -0.319 1.092", "O -1.557 -0.795 -0.168", "O -2.841 -0.465 -0.785", "C -3.360 0.685 -0.338", "C -4.693 0.955 -0.971", "O -2.818 1.412 0.476", "O 1.160 3.247 -0.216", "O -0.240 1.825 1.268", "O 2.453 1.973 -1.969", "H -1.295 -2.910 2.235", "H -0.841 -0.676 3.024", "H 0.647 -2.476 3.578", "H 0.664 -4.512 -0.532", "H 2.593 -4.319 0.893", "H 2.679 -3.491 -1.366", "H 2.683 1.061 1.552", "H 3.887 -0.233 -0.085", "H 3.716 -1.016 2.184", "H 0.596 3.883 -0.691", "H -4.620 1.901 -1.530", "H -5.004 0.147 -1.644", "H -5.436 1.088 -0.171", "H 3.384 1.864 -1.715", "H 0.536 2.633 0.389", "H -1.152 1.604 0.959", "H -0.346 2.246 2.135", "H 1.685 2.689 -0.926", "H 2.105 1.064 -2.095"], "saddle 2": ["F 0.370 -2.663 0.907", "Si -0.032 -1.101 0.487", "F -1.575 -1.251 1.032", "F -0.099 -1.448 -1.119", "Si 1.927 -0.271 1.652", "Si 2.109 -1.623 3.564", "Si 1.970 1.987 2.249", "Si 3.690 -0.740 0.179", "O -0.042 0.599 0.322", "O -1.282 1.179 -0.574", "C -0.892 1.775 -1.679", "C 0.556 2.048 -1.922", "O -1.789 2.083 -2.478", "O -3.719 0.317 -2.265", "O -2.239 -1.648 -2.969", "O -4.062 -0.090 0.243", "H 2.510 -3.007 3.200", "H 0.809 -1.683 4.284", "H 3.128 -1.070 4.497", "H 3.125 2.273 3.144", "H 0.726 2.354 2.976", "H 2.093 2.851 1.047", "H 3.676 -2.176 -0.208", "H 3.554 0.080 -1.053", "H 5.005 -0.434 0.803", "H -3.227 -0.476 0.572", "H 1.090 1.093 -2.028", "H 0.996 2.570 -1.061", "H 0.667 2.642 -2.836", "H -3.077 1.098 -2.336", "H -3.173 -0.501 -2.571", "H -2.659 -2.520 -2.897", "H -1.495 -1.664 -2.337", "H -4.746 -0.751 0.434", "H -3.897 0.169 -1.261"], "the products' complex": ["F -2.332 -0.960 -2.948", "Si -1.724 -0.538 -1.497", "F -1.366 1.002 -2.148", "F -2.288 -1.982 -0.842", "Si 0.777 -1.591 -0.009", "Si 2.938 -1.821 -0.894", "Si -0.110 -3.685 0.596", "Si 0.864 -0.277 1.944", "O -0.149 -0.831 -1.166", "O 0.376 3.031 0.160", "C 1.275 2.717 -0.616", "C 2.715 3.071 -0.407", "O 1.061 2.010 -1.714", "O -3.282 -0.940 1.849", "O -2.655 0.287 -0.309", "O -2.292 2.675 0.231", "H 3.487 -0.491 -1.272", "H 3.828 -2.426 0.133", "H 2.942 -2.692 -2.099", "H -1.304 -3.547 1.472", "H 0.932 -4.423 1.365", "H -0.471 -4.500 -0.593", "H 1.806 0.865 1.818", "H 1.321 -1.132 3.074", "H -0.486 0.254 2.273", "H 0.118 1.721 -1.800", "H 3.275 2.144 -0.203", "H 2.823 3.761 0.438", "H 3.132 3.513 -1.324", "H -2.738 -0.556 2.556", "H -2.979 -1.861 1.780", "H -1.315 2.824 0.133", "H -2.717 3.268 -0.409", "H -2.522 1.328 -0.109", "H -2.941 -0.218 0.540"], "intermediate 2": ["F 2.437 2.495 1.638", "Si 1.252 1.520 2.209", "F 0.863 2.643 3.409", "F 1.655 0.404 3.333", "Si -0.886 1.624 1.259", "Si -0.851 3.425 -0.245", "Si -2.438 2.129 2.943", "Si -1.576 -0.269 0.064", "O 2.184 -1.992 -1.918", "O 1.050 -2.303 -2.732", "C 0.152 -3.090 -2.100", "C -1.004 -3.399 -3.000", "O 0.283 -3.476 -0.956", "O 1.974 0.676 -1.652", "O 1.925 0.253 0.970", "O 1.473 -2.273 1.248", "H -0.350 4.656 0.422", "H 0.038 3.121 -1.399", "H -2.216 3.697 -0.769", "H -3.826 1.999 2.424", "H -2.287 1.201 4.095", "H -2.254 3.520 3.433", "H -1.586 -1.483 0.919", "H -0.689 -0.508 -1.101", "H -2.957 -0.043 -0.440", "H 2.108 -0.997 -1.860", "H -1.177 -4.485 -2.988", "H -1.894 -2.905 -2.579", "H -0.837 -3.048 -4.025", "H 2.696 1.215 -2.015", "H 1.154 1.069 -1.995", "H 1.951 0.475 -0.002", "H 1.123 -2.671 0.418", "H 0.790 -2.441 1.915", "H 1.718 -0.738 1.078"], "held point 1": ["F 1.894 2.594 3.009", "Si 0.555 1.735 3.228", "F -0.072 2.353 4.576", "F 1.059 0.279 3.676", "Si -0.945 1.782 1.462", "Si -0.167 3.399 -0.051", "Si -2.981 2.467 2.413", "Si -1.152 -0.377 0.553", "O 1.908 -2.010 -2.539", "O 0.586 -2.371 -2.946", "C -0.069 -3.111 -2.024", "C -1.442 -3.462 -2.512", "O 0.404 -3.428 -0.952", "O 1.570 0.615 -2.245", "O 2.103 0.397 0.555", "O 2.381 -2.381 0.750", "H -0.375 4.753 0.525", "H 1.273 3.209 -0.342", "H -0.944 3.284 -1.312", "H -4.014 2.550 1.348", "H -3.421 1.481 3.434", "H -2.838 3.798 3.055", "H -0.472 -1.376 1.407", "H -0.613 -0.419 -0.825", "H -2.601 -0.708 0.498", "H 1.811 -1.014 -2.446", "H -1.597 -3.171 -3.557", "H -1.592 -4.544 -2.387", "H -2.169 -2.938 -1.870", "H 2.092 1.184 -2.833", "H 0.643 0.851 -2.415", "H 1.940 0.545 -0.396", "H 1.771 -2.741 0.071", "H 2.211 -0.576 0.636", "H 3.264 -2.650 0.456"]}, "run_times": ["search by a learned potential (OrbMol-v2) plus a model of solvation (35 atoms): 993 s on 32 vCPUs (Intel Xeon).", "convergence of saddles, with the descents to their ends, by B3LYP-D4 in C-PCM water, in PySCF, 9 runs (35 atoms): 903 to 3,268 s each on 16 vCPUs (AMD EPYC, Intel Xeon).", "relaxation of the lowest candidates by B3LYP-D4 in C-PCM water, in PySCF, 6 runs (35 atoms): 78 to 1,346 s each on 16 vCPUs (AMD EPYC, Intel Xeon).", "vibrations by B3LYP-D4 in C-PCM water, in PySCF, 16 runs (35 atoms): 800 to 1,464 s each on 32 vCPUs (AMD EPYC, Intel Xeon).", "def2-TZVPD single points in PySCF, in four functionals in SMD water, and in ωB97M-V also in C-PCM and a vacuum, 13 runs (35 atoms): 1,270 to 2,345 s each on 8 vCPUs (AMD EPYC, Intel Xeon).", "search by a learned potential (OrbMol-v2) plus a model of solvation, 4 runs (17 to 18 atoms): 53 to 634 s each on 16 vCPUs (AMD EPYC).", "relaxation of the lowest candidates by B3LYP-D4 in C-PCM water, in PySCF, 2 runs (17 to 18 atoms): 242 to 570 s each on 8 vCPUs (AMD EPYC).", "vibrations by B3LYP-D4 in C-PCM water, in PySCF, 3 runs (17 to 18 atoms): 214 to 384 s each on 16 vCPUs (AMD EPYC, Intel Xeon).", "relaxation of the lowest candidates by B3LYP-D4 in C-PCM water, in PySCF, 3 runs (8 to 18 atoms): 30 to 246 s each on 4 vCPUs (AMD EPYC).", "search by a learned potential (OrbMol-v2) plus a model of solvation, 2 runs (8 to 9 atoms): 22 to 279 s each on 4 vCPUs (AMD EPYC).", "vibrations by B3LYP-D4 in C-PCM water, in PySCF, 2 runs (8 to 9 atoms): 50 to 58 s each on 4 vCPUs (AMD EPYC).", "def2-TZVPD single points in PySCF, in four functionals in SMD water, and in ωB97M-V also in C-PCM and a vacuum, 5 runs (8 to 18 atoms): 44 to 342 s each on 4 vCPUs (AMD EPYC)."]}